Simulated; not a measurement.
{"formula": "YScTe2", "space_group": "R3m", "property": "orbital make-up of the electronic states", "method": {"name": "r²SCAN+rVV10, with Löwdin's projections of the states", "program": "our DFT code", "known_error": "In our tests on 61 crystals, our DFT code and VASP agreed within 0.05 eV on a centre and 1 point on a share nine times in ten, but another choice of orbitals often changes a share by 10 to 60% of itself, and typically moves a centre by 0.1 eV, or by 0.3 for an early metal's d and 0.7 for a metal's p."}, "notes": ["Our DFT code projects the states on free atoms' orbitals, made orthogonal by Löwdin's method, and our own script averages over energy, so counts and shares are approximate.", "A shell's centre is the mean energy of the middle 80% of its filled states, over all its element's atoms, and its marks are the means around their 10% and 90% points. Its count includes its share of the bonds, so a formally empty shell has one too.", "Energies are from the Fermi level, and states are counted down to −17 eV. A shell may have gaps between its marks, so its centre is a mean and needn't be a level. Weight in a distant band can pull a mark far out, and the centre too.", "Densities of states are of both spins, and are converged to about 5%, except beside narrow peaks and in dips. Those at the Fermi level are averaged over about 0.1 eV, so beside a steep edge they take in its tail.", "The rest of the states lies in shells that aren't named, such as most elements' outer s, or in no orbital, as between the atoms. Most metals' empty p shells aren't projected on, so their neighbours' counts and shares take in part of that weight.", "The d shells of Y and Sc are wide enough to take in part of the neighbours' states, so their weight in the filled states and at the Fermi level can be too high.", "These states are calculated without spin–orbit coupling, which would split Te 5p."], "caution": "The crystal's structure or ground state is in some doubt; see the notes after the results.", "structure": {"cell": {"a": 4.118, "c": 22.107}, "sites": [["Y", "3a", 0, 0, 0], ["Sc", "3a", 0, 0, 0.1732], ["Te", "3a", 0, 0, 0.5798], ["Te", "3a", 0, 0, 0.7585]], "relaxed_in": "r²SCAN+rVV10", "starting_structure": "a calculated one from the Alexandria database"}, "values": {"filled_shells": {"Y 4d": {"electrons_per_atom": 2.3, "centre_eV": -2.91, "lower_mark_eV": null, "upper_mark_eV": -0.4}, "Sc 3d": {"electrons_per_atom": 1.9, "centre_eV": -2.95, "lower_mark_eV": null, "upper_mark_eV": -0.4}, "Te 5s": {"electrons_per_atom": 1.7, "centre_eV": -12.75, "lower_mark_eV": -13.3, "upper_mark_eV": -12.1}, "Te 5p": {"electrons_per_atom": 4.6, "centre_eV": -4.43, "lower_mark_eV": -5.9, "upper_mark_eV": -3.1}}, "states_at_the_fermi_level_per_eV_per_atom": 0.38, "mean_states_per_eV_per_atom_in_ranges_from_the_fermi_level": {"−1.5 to 0 eV": 0.33, "−0.3 to 0 eV": 0.25, "0 to 0.3 eV": 0.74, "0 to 1.5 eV": 1.22}, "shares_at_the_fermi_level_percent": {"Sc 3d": 57, "Y 4d": 28, "Te 5p": 5, "Te 5s": 1, "the rest": 9}, "states_at_the_fermi_level_per_eV_per_atom_of_its_element": {"Y 4d": 0.43, "Sc 3d": 0.87, "Te 5s": 0.004, "Te 5p": 0.037}}, "ground_state": {"method": "r²SCAN+rVV10", "program": "our DFT code", "energy_above_hull_meV_per_atom": 26, "magnetic_order": "antiferromagnetic", "kind_of_order_is_decided_in_this_method": false}, "notes_on_the_results": {"notes": ["Part of Y 4d lies far down, among the s bands, which pull its lower mark down to −8.9 eV, so that isn't given as a value.", "Part of Sc 3d lies far down, among the s bands, which pull its lower mark down to −7.5 eV, so that isn't given as a value.", "Within 1.5 eV of the Fermi level the density of states, per eV and atom and averaged over about 0.1 eV, is highest (1.85) at +1.20 eV. Unaveraged, it is under 0.002, as in a gap or a very light band, from about −2.23 to −1.43 eV.", "The remaining notes are on the crystal's structure and ground state.", "Another structure of this formula, one from OQMD in space group P-3m1, lies 12 meV per atom below the crystal.", "The magnetic order is undecided, since the lowest states are too close to rank with confidence. Only some starts reach its moments, and DFT often gives such a metal moments that the real one lacks, so this one's may not be real."]}, "run_times": {"this_property": ["Our DFT code, r²SCAN+rVV10 single point with density of states (8 atoms, 10×10×10 k-mesh, 19×19×19 k-mesh for the density of states, spin-polarised): 4.6 min on 16 vCPUs (AMD EPYC)."]}}